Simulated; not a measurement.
{"formula": "W2MoTe4Se2", "space_group": "P3m1", "property": "dielectric response", "method": {"name": "r²SCAN perturbation theory for the field, and r²SCAN+rVV10 finite displacements for the vibrations, at 0 K", "program": "dft", "known_error": "In our tests against measurements, in r²SCAN, electronic permittivities over 5, in transition metals' compounds, were typically 16% too high (12 crystals), and static ones under 20 in those compounds were 13% off (10, mostly measured at room temperature)."}, "notes": ["In our tests on crystals that have gaps under 1.5 eV and no Pb or Bi, the electronic permittivity was up to 40% off.", "The indices and the reflectance, at normal incidence, hold well below the gap and above the vibrations, and the polarisability is by Clausius and Mossotti's relation. A single permittivity is a mean over directions, and the single index and the reflectance follow from the mean electronic permittivity. The principal indices are listed lowest first, and the birefringence is their spread.", "Tensors have x along a and y in the plane of a and b, and a Born tensor is that of the atom at its site's listed position, with a row for each direction of the field. An element's sites are numbered in the structure's order.", "The listed frequencies are harmonic, at Γ and transverse, with each degenerate set given once. Stability away from Γ wasn't calculated.", "The remaining notes are on the crystal's structure and ground state.", "The ground state's two gaps alone don't show whether spin–orbit coupling has inverted the bands.", "With spin–orbit coupling a gap in r²SCAN+rVV10 is usually too narrow, unless the bands are inverted, so it needn't be nearer the real one than the gap without."], "caution": "Some of these results are doubtful; see the notes after them.", "values": {"static_permittivity": 14.0, "electronic_permittivity": 13.4, "ionic_permittivity": 0.65, "refractive_index": 3.66, "principal_refractive_indices": [2.55, 4.101, 4.101], "birefringence": 1.552, "reflectance_below_the_gap": 0.326, "electronic_polarisability_Å3_per_formula_unit": 42.6, "static_permittivity_tensor": [[17.8, 0, 0], [0, 17.8, 0], [0, 0, 6.57]], "electronic_permittivity_tensor": [[16.8, 0, 0], [0, 16.8, 0], [0, 0, 6.5]], "born_charges_e": [{"site": "W1", "mean": -2.01, "tensor": [[-2.6, 0, 0], [0, -2.6, 0], [0, 0, -0.84]]}, {"site": "W2", "mean": -0.84, "tensor": [[-0.93, 0, 0], [0, -0.93, 0], [0, 0, -0.66]]}, {"site": "Mo", "mean": -2.43, "tensor": [[-3.2, 0, 0], [0, -3.2, 0], [0, 0, -0.9]]}, {"site": "Te1", "mean": 1.21, "tensor": [[1.6, 0, 0], [0, 1.6, 0], [0, 0, 0.44]]}, {"site": "Te2", "mean": 1.22, "tensor": [[1.6, 0, 0], [0, 1.6, 0], [0, 0, 0.47]]}, {"site": "Te3", "mean": 1.0, "tensor": [[1.29, 0, 0], [0, 1.29, 0], [0, 0, 0.42]]}, {"site": "Te4", "mean": 1.0, "tensor": [[1.3, 0, 0], [0, 1.3, 0], [0, 0, 0.38]]}, {"site": "Se1", "mean": 0.42, "tensor": [[0.46, 0, 0], [0, 0.46, 0], [0, 0, 0.33]]}, {"site": "Se2", "mean": 0.44, "tensor": [[0.47, 0, 0], [0, 0.47, 0], [0, 0, 0.37]]}], "infrared_active_frequencies_cm-1": [6, 20, 26, 31, 120, 124, 166, 177, 183, 202, 233, 242, 248, 250, 292, 296], "permittivity_that_each_adds": [0.0, 0.0, 0.0, 0.0, 0.0, 0.0, 0.0, 0.0, 0.0, 0.23, 0.03, 0.37, 0.0, 0.01, 0.01, 0.01], "other_optical_frequencies_cm-1": [], "highest_polar_longitudinal_frequency_cm-1": 296}, "structure": {"cell": {"a": 3.451, "c": 21.482}, "sites": [["W", "1a", 0, 0, 0], ["W", "1a", 0, 0, 0.3481], ["Mo", "1b", "1/3", "2/3", 0.6654], ["Te", "1a", 0, 0, 0.5803], ["Te", "1a", 0, 0, 0.7505], ["Te", "1b", "1/3", "2/3", 0.0854], ["Te", "1b", "1/3", "2/3", 0.9146], ["Se", "1b", "1/3", "2/3", 0.2729], ["Se", "1b", "1/3", "2/3", 0.4233]], "relaxed_in": "r²SCAN+rVV10", "starting_structure": "a calculated one from the Alexandria database"}, "ground_state": {"method": "r²SCAN+rVV10", "program": "dft", "energy_above_hull_meV_per_atom": 52, "magnetic_order": "none"}, "notes_on_the_results": {"notes": ["The least direct gap is only 0.48 eV in r²SCAN+rVV10, whose gaps are usually too narrow, so the electronic permittivity and the figures that grow with it may be too large. In our tests r²SCAN's ε∞ was 7% above measurement in GaAs, but 29% in Cu₂O, whose band edge has d states.", "Of the 0.65 that the ions add to the mean permittivity, 0.37 comes from the vibration at 242 cm⁻¹ (kinetic energy 73% Mo and 27% Te) and 0.23 from that at 202 cm⁻¹ (58% W and 42% Te). The polar vibrations' mean frequency, weighted by what each adds and taken over inverse squares, is 225 cm⁻¹. That leaves out those under 202 cm⁻¹, which together add under 0.01.", "The lowest optical vibration's kinetic energy is 48% W, 26% Te and 26% Se, and the highest one's 70% Mo and 26% Te.", "The lowest frequency is too near zero to tell whether the crystal would distort, since for such a vibration a real one under 20 cm⁻¹ can't be told from an imaginary one.", "In this method a strain lowers the structure's energy, so it is mechanically unstable, and these values are for it undistorted.", "Spin–orbit coupling more than halves the gap in r²SCAN+rVV10, so these values, which leave it out, may be far off.", "The remaining notes are on the crystal's structure and ground state.", "In r²SCAN+rVV10, a gap as narrow as this crystal's is often half the real one, or less."]}, "run_times": {"this_property": ["r²SCAN+rVV10 finite-difference Γ-point phonons with their ground state (9 atoms, 225 k-points): 1.9 min on 16 vCPUs (AMD EPYC).", "r²SCAN DFPT permittivity and Born charges with their ground state (9 atoms, 225 k-points, further k-points of its own for the field's response): 67 s on 16 vCPUs (AMD EPYC).", "Together these used 48 vCPU-minutes."]}}